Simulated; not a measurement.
{"formula": "Ba3Ru2IrO9", "space_group": "R-3m", "property": "relaxed structure and formation energy", "method": {"name": "r²SCAN", "program": "dft", "known_error": "On oxides and halides in our tests, it missed measured formation enthalpies by 0.07 eV per atom and volumes by 1% on average. Its competing phases and elements may have used any of our builds. Put on one zero, their energies agreed within 0.13 meV per atom in nine of ten, but about one magnetic run in fifty ended in another state."}, "notes": ["The values with spin–orbit coupling rest on a further run, with no atom moved and the spins started along c. All the others leave it out.", "The hull is built from a list of measured and predicted phases of these elements, in the same method. Most of those were relaxed by a learned potential and then loosely by DFT, which in a few left the potential's cell as it was.", "In our tests the cohesive energies of 22 transition metals missed by 0.4 eV per atom on average, and a compound carries its elements' errors in proportion.", "The states at the Fermi level are averaged over about 0.1 eV.", "A label such as Ba1 counts that element's sites, in the structure's order.", "The formation energy is relative to bcc Ba, hcp Ru, fcc Ir and O₂ molecules.", "Our list of phases has no other structure of this formula, so none was compared.", "Without a U, r²SCAN can turn an insulating oxide or halide with moments into a metal.", "The magnetic orders were compared without spin–orbit coupling, which is strong on Ru, and can change which is lowest.", "r²SCAN can give a metal moments that are too large, or that the real one lacks, and can choose the wrong order."], "caution": "Some of these results are doubtful; see the notes after them.", "structure": {"cell": {"a": 5.766, "c": 21.775}, "sites": [["Ba", "3a", 0, 0, 0], ["Ba", "6c", 0, 0, 0.2185], ["Ru", "6c", 0, 0, 0.383], ["Ir", "3b", 0, 0, 0.5], ["O", "9e", 0.5, 0, 0], ["O", "18h", 0.1564, 0.8436, 0.5593]], "relaxed_in": "r²SCAN", "before_relaxation": {"source": "a calculated one, made by putting other elements into a structure from the Materials Project or the Crystallography Open Database and relaxing it with the learned potential PET-OMat", "space_group": "R-3m", "cell": {"a": 5.839, "c": 21.841}, "sites": [["Ba", "3a", 0, 0, 0], ["Ba", "6c", 0, 0, 0.2177], ["Ru", "6c", 0, 0, 0.3823], ["Ir", "3b", 0, 0, 0.5], ["O", "9e", 0.5, 0, 0], ["O", "18h", 0.1563, 0.8437, 0.5593]]}}, "values": {"formation_energy_eV_per_atom": -1.985, "energy_above_hull_meV_per_atom": 0, "cohesive_energy_eV_per_atom": 5.41, "band_gap_eV": 0.0, "states_at_fermi_level_per_eV_per_atom": 0.19, "unenhanced_sommerfeld_coefficient_mJ_per_K2_per_mol_of_atoms": 0.45, "density_g_per_cm3": 7.55, "volume_Å3_per_atom": 13.93, "magnetic_order": "antiferromagnetic", "kind_of_order_is_decided_in_this_method": true, "net_moment_μB_per_formula_unit": 0.0, "formation_energy_with_spin_orbit_eV_per_atom": -1.99, "band_gap_with_spin_orbit_eV": 0.0, "states_at_fermi_level_with_spin_orbit_per_eV_per_atom": 0.2, "dimensions_of_bonding": 3, "is_polar": false, "nearest_neighbours_Å": {"Ru–O": 1.99, "Ir–O": 2.03, "Ba–O": 2.88}, "neighbours": {"Ba1": "12 O (6 at 2.88 and 6 at 2.93 Å) [BaO₁₂ cuboctahedron]", "Ba2": "12 O (6 at 2.89 and 6 at 3.00 Å) [BaO₁₂ anticuboctahedron]", "Ru": "6 O (3 at 1.99 and 3 at 2.00 Å) and 1 Ir at 2.55 Å [RuO₆ octahedron, angles 85 to 93°]", "Ir": "6 O at 2.03 Å and 2 Ru at 2.55 Å [IrO₆ octahedron, angles 84 to 96°]", "O1": "2 Ru at 1.99 Å (180° apart) and 4 Ba (2 at 2.88 and 2 at 3.00 Å)", "O2": "1 Ru at 2.00 Å, 1 Ir at 2.03 Å (Ru–O–Ir 78°) and 4 Ba (2 at 2.89, 1 at 2.93 and 1 at 3.00 Å)"}, "shortest_distances_of_other_pairs_Å": {"Ba–Ru": 3.5, "Ba–Ir": 3.52, "Ru–Ru": 3.97}, "lowest_mixture_of_other_formulas": [{"formula": "BaRuO3", "space_group": "P6_3/mmc", "share_of_atoms": 0.556, "formation_energy_eV_per_atom": -2.047, "structure_is_from": "the Materials Project"}, {"formula": "Ba4RuIr2O10", "space_group": "Cmc2_1", "share_of_atoms": 0.378, "formation_energy_eV_per_atom": -2.049, "structure_is_by_analogy": true}, {"formula": "IrO2", "space_group": "P4_2/mnm", "share_of_atoms": 0.067, "formation_energy_eV_per_atom": -0.949, "structure_is_from": "the Materials Project"}], "energy_above_that_mixture_meV_per_atom": -11}, "notes_on_the_results": {"notes": ["A learned potential took the relaxation's first steps, and DFT finished it. Its relaxation looked for no distortion of lower symmetry, except any that an order of spins or orbitals brings. A separate calculation of its harmonic phonons, in the same method, gave an imaginary mode. That may mean that the crystal would distort at 0 K, but in a metal or a magnet it can also be only an error of that calculation. These values are for the structure as given.", "Through its 12 O, Ba1 shares faces with 8 Ba and 6 Ru, and corners with 6 Ba and 6 Ir. Through its 12 O, Ba2 shares faces with 7 Ba, 4 Ru and 3 Ir, and corners with 9 Ba and 3 Ru. Through its 6 O, Ru shares faces with 7 Ba and 1 Ir, and corners with 3 Ba and 3 Ru (Ru–O–Ru 180°). Through its 6 O, Ir shares faces with 6 Ba and 2 Ru, and corners with 6 Ba.", "The relaxed crystal is itself among the listed phases, one built by analogy with a form of Ba₃Mn₂IrO₉.", "The Ru ions lie on a symmetry axis and, by a rough count from the net moment, may have their d level partly filled, and no run started from a Jahn–Teller distortion that alternates from ion to ion. So r²SCAN could have missed a gap that needs such a distortion, or an order of the orbitals or charges."]}, "run_times": {"relaxation_and_ground_state": ["The learned potential PET-MAD, first guess at the structure, which DFT may not use (15 atoms): 10 s on 4 vCPUs (Intel Xeon).", "r²SCAN single point, 5 runs (15 atoms): from 7 s (196 k-points, light settings) to 20 s (196 k-points, spin-polarised, light settings) on 4 vCPUs (AMD EPYC), summing to 59 s.", "r²SCAN single point, 12 runs (spin-polarised): from 11 s (30 atoms, 98 k-points, light settings) to 99 s (30 atoms, 392 k-points) on 16 vCPUs (AMD EPYC), summing to 5.5 min.", "r²SCAN relaxation, 3 runs (spin-polarised): from 18 s (15 atoms, 196 k-points, 5 steps) to 35 s (30 atoms, 50 k-points, 6 steps) on 16 vCPUs (AMD EPYC), summing to 86 s.", "r²SCAN single point (15 atoms, 196 k-points, spin-polarised, light settings): 58 s on 4 vCPUs (AMD EPYC).", "r²SCAN single point with band energies (30 atoms, 392 k-points, bands at 88 k-points, spin-polarised): 74 s on 16 vCPUs (AMD EPYC).", "r²SCAN single point with density of states (30 atoms, 50 k-points, 400-point k-mesh for the density of states, spin-polarised): 33 s on 16 vCPUs (AMD EPYC).", "r²SCAN+SOC single point with density of states (30 atoms, 50 k-points, 400-point k-mesh for the density of states): 6.4 min on 16 vCPUs (AMD EPYC).", "Together these used 4.2 vCPU-hours."]}}